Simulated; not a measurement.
{"material": "amorphous Al₃O₃N", "defect": "F in place of O", "method": "These results are calculated by density functional theory, in the hybrid HSE06 unless a key names another functional. The film is modelled by 6 periodic cells, with no surface, which were chosen from 12 for a low energy and a wide gap. First the learned potential PET-MAD-S 1.6 quenched them from the melt at about 60 K/ps, with springs to keep hot anions from pairing. r²SCAN then aged each by keeping whichever of over 100 local disturbances lowered it, and r²SCAN+rVV10 relaxed it to zero stress. Plain r²SCAN then relaxed its atoms once more. Each site is a random O atom of a cell. The film only relaxes about the defect, and isn't melted or annealed with it, so an impurity that was there during growth may be bonded otherwise. Our plane-wave PAW DFT code relaxed each charge at fixed volume and spin, first in r²SCAN (500 eV) from distorted starts and from the neighbouring charges' structures, and then in HSE06 (450 eV) from the best of those, at the k-point (¼, ¼, ¼), with Γ too for the band edges. Spin–orbit coupling and zero-point motion are left out. Charged cells have Kumagai and Oba's correction, and vertical levels that of Gake et al., both in our own code, with the film's dielectric constants from perturbation theory in r²SCAN, at Γ in one to three of its cells.", "known_error": "In our tests, mostly on vacancies, H and main-group guests in oxides and nitrides, a site's thermodynamic level in HSE06 moved by 0.05 eV in VASP at the same structures (root mean square), by 0.2 in a cell four times as large, and by 0.2 with 60% more starts, which moved a mean of six sites by 0.1. Most hardly moved, and a few by 1 eV or more. Those starts moved HSE06's vertical levels by 0.4 eV, and formation energies in both HSE06 and r²SCAN by 0.2, apart from two sites in Si₃N₄. Where we compared them, HSE06's gaps of such cells lay from about 1.5 eV under measured ones (SiO₂ and AlN) to about 1 over (Nb₂O₅), so whether a level near an edge is in a real film's gap isn't settled.", "check_against_measurements": "We found no measured level of an identified defect in an amorphous nitride. In HSE06, eleven vertical levels in amorphous oxides were 0.9 eV from measured absorption, photoemission and detrapping energies (root mean square), which misses our bar of 0.6, though an absorption also has the attraction that these leave out. The error in a change was 1.2 eV, against 2.1 for predicting none. HSE06's thermodynamic levels in two silicate glasses failed against redox potentials in melts: under 80% of pairs were in order, and changes were worse than predicting none. A melt compensates each charge and these cells don't, and the errors follow the defect's charge, by about 1 eV for each unit.", "definitions": "A level is the Fermi level at which two relaxed charges are equal in energy, whatever barrier lies between them. A vertical level keeps the atoms of its first charge, and has no attraction between electron and hole. Each method's edges are its own highest filled and lowest empty levels of the same cell with nothing added. They can be tail states, and they and the film's own traps can lie on the miscoordinated atoms that a fast quench leaves. U is the level at which a charge gains an electron less that at which it loses one. It is given only at sites where every carrier is on or beside the defect, so its mean needn't be the difference of the mean levels. A carrier counts as spread if under about half of it lies in a sphere of 15 atoms' volume. So small a cell can't hold a shallow, hydrogen-like state. A state with no unpaired electron is spin-restricted. Each method has its own state of each charge, which is the lowest that it found, except that one with a spread carrier has to be 0.7 eV lower to count, and one with a carrier trapped elsewhere 0.5 eV. Charges that weren't tried can be lower, as the film itself can trap further carriers. A bond is any contact within 0.45 Å of the covalent radii's sum that no third atom bridges at over 80°. Formation energies have the Fermi level at the method's own valence edge, and exchange atoms with F₂ molecules and O₂ molecules. They leave out what the glass itself gained, where undoing the defect shows a gain. An atom's spin or share is that in its Voronoi cell.", "charges_tried": ["+1", "0", "−1"], "site": "1 of 6", "place_angstrom": [2.07, 7.37, 4.32], "bonds_of_the_O_that_was_there_in_r2scan": "Al at 1.76, Al at 1.78, Al at 1.80 Å", "the_host_cells_atoms_by_number_of_bonds_in_r2scan": {"Al": {"4": 28, "5": 18, "6": 2}, "N": {"4": 16}, "O": {"3": 42, "4": 6}}, "structure_before_relaxing_made_from_the_r2scan_host": {"lattice_angstrom": [[10.774, 0.157, -0.122], [0.156, 10.521, -0.106], [-0.125, -0.107, 10.393]], "positions_angstrom": {"Al1": [5.99, 8.97, 6.45], "Al2": [10.01, 6.45, 3.83], "Al3": [9.03, 1.43, 5.79], "Al4": [8.91, 4.78, 9.29], "Al5": [5.64, 1.36, 5.29], "Al6": [7.68, 0.82, 0.96], "Al7": [2.91, 2.69, 2.61], "Al8": [1.27, 5.14, 8.08], "Al9": [4.89, 2.21, 9.53], "Al10": [9.44, 9.03, 2.05], "Al11": [3.37, 8.53, 4.75], "Al12": [6.07, 7.65, 3.89], "Al13": [5.68, 3.26, 1.41], "Al14": [7.52, 6.14, 5.97], "Al15": [10.36, 1.23, 1.78], "Al16": [0.39, 3.53, 4.42], "Al17": [7.42, 10.26, 3.69], "Al18": [6.94, 5.5, 3.08], "Al19": [7.24, 8.26, 1.04], "Al20": [1.81, 1.63, 10.02], "Al21": [9.11, 9.63, 8.13], "Al22": [4.69, 8.65, 9.72], "Al23": [5.06, 0.33, 1.96], "Al24": [8.85, 3.89, 2.1], "Al25": [1.78, 0.96, 4.71], "Al26": [5.54, 5.31, 9.24], "Al27": [4.84, 6.03, 6.11], "Al28": [10.25, 7.15, 7.22], "Al29": [6.33, 3.28, 6.9], "Al30": [2.38, 6.76, 10.2], "Al31": [2.74, 8.06, 7.6], "Al32": [7.39, 7.44, 8.73], "Al33": [1.24, 9.18, -0.06], "Al34": [1.91, 7.12, 2.56], "Al35": [1.87, 6.08, 5.5], "Al36": [10.3, 6.59, 0.78], "Al37": [6.49, 0.01, 8.87], "Al38": [3.19, 3.37, 5.77], "Al39": [1.0, 2.23, 6.86], "Al40": [0.38, 3.56, 1.07], "Al41": [0.56, 10.11, 7.22], "Al42": [9.68, 1.63, 9.02], "Al43": [9.36, 4.03, 6.96], "Al44": [2.33, 10.33, 2.22], "Al45": [8.98, 8.81, 5.14], "Al46": [3.57, 0.42, 7.5], "Al47": [3.39, 4.56, 0.68], "Al48": [4.64, 7.42, 1.71], "N49": [1.4, 6.79, 7.15], "N50": [10.15, 3.0, 5.73], "N51": [7.06, 8.84, 4.82], "N52": [2.11, 2.83, 4.29], "N53": [2.14, 3.19, 0.93], "N54": [9.74, 4.83, 0.56], "N55": [3.16, 6.29, 1.48], "N56": [6.66, 8.75, 9.76], "N57": [10.15, 5.36, 7.97], "N58": [4.9, 3.92, 10.24], "N59": [5.91, 1.47, 0.71], "N60": [2.81, 8.33, 9.42], "N61": [6.42, 7.02, 2.15], "N62": [4.21, 7.85, 6.32], "N63": [7.74, 9.84, 1.96], "N64": [6.2, 5.98, 4.72], "O65": [4.31, 3.71, 2.37], "O66": [7.42, 9.76, 7.37], "O67": [1.89, 8.7, 1.81], "O68": [4.75, -0.51, 8.6], "O69": [4.79, 9.22, 1.15], "O70": [10.84, 9.83, 8.81], "O71": [1.8, 3.84, 6.99], "O72": [7.35, 5.7, 9.3], "O73": [8.72, 5.33, 3.31], "O74": [2.31, 5.14, 9.49], "O75": [9.72, 8.23, 3.62], "O76": [10.38, 10.09, 1.11], "O77": [4.94, 2.91, 5.73], "O78": [0.61, 7.18, 10.34], "O79": [9.13, 6.86, 5.64], "O80": [7.71, 4.49, 6.58], "O81": [4.86, 6.79, 9.92], "O82": [5.05, 10.56, 6.09], "O83": [8.79, 0.1, 4.65], "O84": [4.45, 8.07, 3.44], "O85": [2.8, 10.04, 4.12], "O86": [5.85, 0.78, 3.61], "O87": [10.16, 8.96, 6.5], "O88": [1.85, 0.24, 0.53], "O89": [3.33, 1.58, 9.03], "O90": [7.06, 4.02, 2.12], "O91": [2.33, 9.75, 7.17], "O92": [3.51, 1.04, 2.34], "O93": [0.46, 5.27, 4.8], "O94": [2.72, 1.62, 6.4], "O95": [0.7, 1.71, 8.53], "O96": [9.4, 0.74, 7.43], "O97": [7.26, 1.95, 5.84], "O98": [10.54, 3.45, 2.64], "O99": [5.31, 4.86, 7.5], "O100": [0.86, 0.83, 3.06], "O101": [0.33, 6.33, 2.46], "O102": [8.96, 7.67, 1.02], "O103": [6.68, 7.24, 7.11], "O104": [3.39, 5.18, 5.51], "O105": [10.62, 2.14, 0.23], "O106": [0.5, 0.65, 5.9], "O107": [8.19, 0.52, 9.65], "O108": [8.87, 3.16, 8.53], "O109": [6.04, 1.97, 8.24], "O110": [8.69, 1.96, 1.89], "O111": [9.06, 7.84, 8.43], "F112": [2.07, 7.37, 4.32]}}, "gap_in_hse06_ev": 4.67, "gap_in_r2scan_ev": 3.72, "levels": [{"charges": "+1/0", "above_valence_edge_in_hse06_ev": 4.8, "below_conduction_edge_in_hse06_ev": -0.14, "above_valence_edge_in_r2scan_ev": 3.99, "notes_on_hse06": ["Here it lies above the conduction edge, so charge 0 is at best metastable.", "Here the spin changes on the atoms beside the F, and hardly on the F itself."]}, {"charges": "0/−1", "above_valence_edge_in_hse06_ev": 3.3, "below_conduction_edge_in_hse06_ev": 1.36, "above_valence_edge_in_r2scan_ev": 2.65, "notes_on_hse06": ["Here the spin changes on the atoms beside the F, and hardly on the F itself."]}, {"charges": "+1/−1", "above_valence_edge_in_hse06_ev": 4.05, "below_conduction_edge_in_hse06_ev": 0.61, "above_valence_edge_in_r2scan_ev": 3.32}], "vertical_levels": [{"from_charge": "0", "to_charge": "+1", "above_valence_edge_in_hse06_ev": 1.61, "below_conduction_edge_in_hse06_ev": 3.05}], "u_by_charge_in_hse06_ev": {"0": -1.5}, "states_in_hse06": [{"charge": "+1", "unpaired_electrons": 0, "lowest_of_the_charges_tried_at_fermi_levels": "below 4.05 eV", "formation_energy_in_hse06_ev": -1.96, "formation_energy_in_r2scan_ev": -1.17, "correction_included_in_hse06_ev": 0.18, "bonds_of_the_added_F": "Al at 1.81, Al at 1.81 Å", "unpaired_electrons_tried_in_either_method": [0], "starts": {"HSE06": 1, "r²SCAN": 11}, "largest_force_ev_per_angstrom": 0.047, "relaxed_positions_of_atoms_that_moved_over_0.15_angstrom": {"Al1": [6.09, 8.88, 6.54], "Al11": [3.82, 9.09, 5.03], "Al30": [2.54, 6.78, 10.15], "Al48": [4.56, 7.59, 1.92], "O81": [4.74, 6.77, 9.61], "O82": [4.91, 10.41, 5.9], "O84": [4.5, 8.26, 3.62], "F112": [2.09, 7.2, 4.22]}}, {"charge": "0", "unpaired_electrons": 1, "carriers": "on or beside the defect", "formation_energy_in_hse06_ev": 2.84, "formation_energy_in_r2scan_ev": 2.82, "bonds_of_the_added_F": "Al at 1.85, Al at 1.86 Å", "atoms_with_most_spin": [{"atom": "Al34", "spin": 0.42, "from_the_added_atom_angstrom": 2.6, "bonds": "O at 1.77, O at 1.77, N at 1.87 Å"}, {"atom": "Al35", "spin": 0.18, "from_the_added_atom_angstrom": 1.8, "bonds": "O at 1.78, O at 1.80, F at 1.85, N at 1.89 Å"}, {"atom": "F112", "spin": 0.11}], "other_minima": [{"uncorrected_energy_over_this_in_hse06_ev": -0.31, "unpaired_electrons": 1, "carriers": "some trapped elsewhere in the film"}], "unpaired_electrons_tried_in_either_method": [1], "starts": {"HSE06": 2, "r²SCAN": 16}, "largest_force_ev_per_angstrom": 0.023, "relaxed_positions_of_atoms_that_moved_over_0.15_angstrom": {"Al11": [3.55, 8.92, 5.03], "Al35": [1.91, 6.23, 5.42], "Al48": [4.5, 7.59, 1.92], "O67": [2.02, 8.64, 1.95], "O81": [4.91, 6.82, 9.49], "O82": [4.93, 10.44, 5.99], "O84": [4.37, 8.13, 3.65], "O85": [2.89, 10.23, 4.1], "F112": [1.93, 8.01, 4.93]}}, {"charge": "−1", "unpaired_electrons": 0, "carriers": "on or beside the defect", "lowest_of_the_charges_tried_at_fermi_levels": "above 4.05 eV", "formation_energy_in_hse06_ev": 6.15, "formation_energy_in_r2scan_ev": 5.47, "correction_included_in_hse06_ev": 0.17, "bonds_of_the_added_F": "Al at 1.79, Al at 1.99 Å", "shortest_new_or_shortened_unbridged_contacts_between_the_films_cations": ["Al11–Al35 at 2.64 Å", "Al11–Al34 at 2.87 Å"], "unpaired_electrons_tried_in_either_method": [0, 2], "starts": {"HSE06": 1, "r²SCAN": 32}, "largest_force_ev_per_angstrom": 0.011, "relaxed_positions_of_atoms_that_moved_over_0.15_angstrom": {"Al11": [3.2, 8.44, 4.77], "Al34": [2.02, 6.95, 2.62], "Al35": [1.95, 6.18, 5.31], "Al48": [4.58, 7.55, 1.79], "N55": [3.28, 6.35, 1.3], "O67": [1.99, 8.61, 1.88], "O81": [5.11, 6.87, 9.43], "O104": [3.4, 5.19, 5.74], "F112": [2.41, 5.46, 3.51]}}]}